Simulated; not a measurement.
{"formula": "Y2CuGaGe2", "space_group": "Pmm2", "property": "electric field gradients and quadrupole couplings", "method": {"name": "r²SCAN", "program": "dft", "known_error": "In our tests on 74 crystals, 83 quadrupole couplings of various elements lay typically 10% from the measured ones, and within 25% four times in five, though small ones can be far off."}, "notes": ["The gradients are for atoms at rest. Vzz is the tensor's principal value of largest size. A coupling is the size of eQVzz/h, for the isotope's tabulated quadrupole moment Q (Stone, IAEA, INDC(NDS)-0833, 2021). A site's number counts its element's sites in the structure's order."], "caution": "Some of these results are doubtful; see the notes after them.", "structure": {"cell": {"a": 4.08, "b": 4.13, "c": 7.106}, "sites": [["Y", "1a", 0, 0, 0], ["Y", "1b", 0, 0.5, 0.4953], ["Cu", "1c", 0.5, 0, 0.3249], ["Ga", "1d", 0.5, 0.5, 0.8347], ["Ge", "1c", 0.5, 0, 0.6521], ["Ge", "1d", 0.5, 0.5, 0.1757]], "relaxed_in": "r²SCAN", "starting_structure": "a calculated one, made by putting other elements into a structure from the Materials Project or the Crystallography Open Database and relaxing it with the learned potential PET-OMat"}, "values": {"sites": {"Y1": {"Vzz_1e21_V_per_m2": 1.3, "asymmetry": 0.52}, "Y2": {"Vzz_1e21_V_per_m2": 1.07, "asymmetry": 0.53}, "Cu": {"Vzz_1e21_V_per_m2": 2.2, "asymmetry": 0.77, "Vzz_axis": "along a", "isotope": "63Cu", "quadrupole_coupling_size_MHz": 11.7, "highest_NQR_line_MHz": 6.42}, "Ga": {"Vzz_1e21_V_per_m2": 2.08, "asymmetry": 0.3, "isotope": "69Ga", "quadrupole_coupling_size_MHz": 8.61, "highest_NQR_line_MHz": 4.37}, "Ge1": {"Vzz_1e21_V_per_m2": 5.76, "asymmetry": 0.27, "isotope": "73Ge", "quadrupole_coupling_size_MHz": 27.3, "highest_NQR_line_MHz": 4.52}, "Ge2": {"Vzz_1e21_V_per_m2": 5.71, "asymmetry": 0.83, "isotope": "73Ge", "quadrupole_coupling_size_MHz": 27.1, "highest_NQR_line_MHz": 4.25}}}, "ground_state": {"method": "r²SCAN", "program": "dft", "energy_above_hull_meV_per_atom": 0, "magnetic_order": "none"}, "notes_on_the_results": {"notes": ["By Löwdin's projections, Cu's d orbitals hold 9.69 electrons, and dxy + dx²−y² − (dxz + dyz)/2 − dz² is −0.05, with z along the axis of Vzz. These counts move charge from anions to cations, so they compare only between sites with like neighbours, and to about 0.03 electron. A positive imbalance makes Vzz more positive, but uneven p orbitals, which aren't counted, often outweigh it.", "At Y1, Y2, Ga, Ge1 and Ge2, a coarser mesh of k-points may change the gradient by up to a quarter, or by 0.04 × 10²¹ V/m² where it is small.", "Where the asymmetry is near 1, Vzz's sign and axis say little."]}, "run_times": {"this_property": ["r²SCAN single point with electric field gradients (6 atoms, 3,136 k-points): 31 s on 16 vCPUs (AMD EPYC).", "r²SCAN single point with electric field gradients (6 atoms, 1,584 k-points): 60 s on 4 vCPUs (AMD EPYC).", "r²SCAN single point (6 atoms, 720 k-points): 40 s on 4 vCPUs (AMD EPYC).", "Together these used 15 vCPU-minutes."]}}